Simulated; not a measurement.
{"material": "Y2ReC2", "space_group": "Pnma (62)", "method": "Plane-wave PAW DFT in our DFT code, on a perfect, fully ordered crystal, which may really be disordered, or stable only at another pressure or temperature. The main method, r²SCAN, relaxed it at 0 K within its space group, and searched its primitive cell for a lower electronic or magnetic state. Its Fermi surface is in r²SCAN, PBEsol, LAK (the meta-GGA of Lebeda, Aschebrock and Kümmel), HSE06 and r²SCAN with spin–orbit coupling, all from that structure and any moments, with no further search. Spin–orbit coupling is left out unless it's named. The interpolated bands were cut into sheets at a row of energies, for a thermal mean at 295 K, and Chambers's formula was summed over the electrons' semiclassical orbits on them, without magnetic breakdown. Except in any section on phonons, the scattering isn't calculated. Every state is assumed to have either the same mean free path λ or the same relaxation time, whose size then cancels from the weak-field Hall coefficient. In r²SCAN, PBEsol, LAK, HSE06 and r²SCAN with spin–orbit coupling the sheets are the program's coarser ones, since the run with the usual ones failed. The Hall tensors for assumed scattering in r²SCAN, PBEsol, LAK, HSE06 and r²SCAN with spin–orbit coupling, at 295 K, and any bands' parts of them, come instead from further runs, in which our own code summed the weak-field limit of Chambers's formula over the sheets' triangles, with no orbits. Those sheets were cut at the usual accuracy, though in r²SCAN, LAK, HSE06 and r²SCAN with spin–orbit coupling without the program's optional refinement.", "definitions": "The Hall tensor R is that of E = (R B) × J, and is negative for electrons. Its mean is a third of its trace. The Hall density is 1/|eR|, from that mean, and counts the carriers only for a single round pocket. ρλ is the resistivity times an equal path, and its mean is that of the mean conductivity. The Hall mobility is the size of the mean R over the mean resistivity, so in an anisotropic metal it mixes directions. It's left out where the anisotropy is extreme, or puts it above the mobility for every choice of axes. The ballistic conductance is per area of the named plane. x lies along a, y in the plane of a and b, and z at right angles to both.", "tests": "Our tests, as shares of a Hall tensor's largest component (or of 0.5e-10 m³/C, if that is more), for assumed scattering: in the main method, finer meshes and sheets moved about 4,000 metals' tensors at 0 K by a median 0.3%, about one in 100 by over 10%, and the worst by 56%. Our own sum over the triangles stands in for the orbits where the usual sheets failed, where ρλ differs over tenfold between directions, or where the tensors at 0 and 295 K lie very far apart. In PBEsol, VASP with BoltzTraP2 repeated 131 cells of up to 8 atoms within a median 2.5% for equal paths and 5% for equal times, though a tenth were over about 20% off, and the worst 73%. The finer settings moved the mean transverse magnetoresistance at 100 T nm by a median 0.3% of itself and up to 20%, where it's over 0.001%. HSE06's k-mesh is twice as coarse as the others', and neither it nor the phonons' meshes were tested.", "lab_check": "Our Hall coefficients missed their lab check, which was fixed beforehand for equal paths. In 15 nonmagnetic compounds at room temperature, two of them silicides and none an aluminide, the main method's differed from the measured ones by a median 59%, with one sign wrong, and 5 of 14 elements' signs were wrong too. For equal times the compounds' differed by 57%, with no sign wrong. With the phonons' own scattering they differed by 39%, with no sign wrong, in the 14 that gave a value. Most of the measurements are of films or were read off figures, and three doubtful ones were left out. Other studies of three of our worst misses, which we looked for only afterwards, differ from those used by up to tenfold and lie nearer to ours, so these figures may overstate our errors up to twofold.", "doubts": ["Some of these results are doubtful; see the notes after them."], "with_the_phonons'_scattering": "Its phonons weren't calculated, so its stability is unchecked too.", "Hall_coefficient_at_295_K_for_assumed_scattering_1e-10_m3_C": {"r²SCAN": {"equal_mean_free_paths": {"field along a": -3.5, "field along b": 12.7, "field along c": -5.75, "mean": 1.16}, "equal_relaxation_times": {"field along a": -8.99, "field along b": 11.2, "field along c": -9.57, "mean": -2.44}}, "PBEsol": {"equal_mean_free_paths": {"field along a": -5.98, "field along b": 13.1, "field along c": -7.38, "mean": -0.079}, "equal_relaxation_times": {"field along a": -12.0, "field along b": 12.7, "field along c": -10.4, "mean": -3.21}}, "LAK": {"equal_mean_free_paths": {"field along a": -2.6, "field along b": 12.8, "field along c": -5.17, "mean": 1.66}, "equal_relaxation_times": {"field along a": -7.85, "field along b": 10.8, "field along c": -9.5, "mean": -2.2}}, "HSE06": {"equal_mean_free_paths": {"field along a": -1.06, "field along b": 12.4, "field along c": -3.97, "mean": 2.46}, "equal_relaxation_times": {"field along a": -4.04, "field along b": 13.3, "field along c": -7.61, "mean": 0.538}}, "r²SCAN with spin–orbit coupling": {"equal_mean_free_paths": {"field along a": -4.85, "field along b": 15.7, "field along c": -8.13, "mean": 0.914}, "equal_relaxation_times": {"field along a": -3.78, "field along b": 14.5, "field along c": -8.1, "mean": 0.884}}}, "its_mean_for_equal_paths": {"sign": "The methods disagree on its sign.", "range_across_methods_1e-10_m3_C": 2.54, "as_percent_of_their_mean_size": 200.0, "equal_times_give_the_opposite_sign_in": ["r²SCAN", "LAK"]}, "from_that_mean": {"HSE06": {"sign": "as of holes", "Hall_density_1e22_per_cm3": 2.54, "Hall_density_per_atom": 0.422, "Hall_mobility_for_each_nm_of_path_cm2_V_s": 0.916}}, "by_band_in_r²SCAN_for_equal_paths": {"about": "The bands near the Fermi level, upwards in energy, but for those with next to no part. Two that a screw axis sticks together on a face of the zone count as one.", "bands": [{"percent_of_the_conductivity": 49.1, "part_of_the_mean_Hall_coefficient_1e-10_m3_C": 5.81}, {"percent_of_the_conductivity": 50.9, "part_of_the_mean_Hall_coefficient_1e-10_m3_C": -4.65}]}, "magnetoresistance": {"about": "The rise of the resistivity in a field, in % and to no finer than 0.001, for equal paths. It depends only on the field times the path. A mean is over fields and currents along x, y and z. These values have no lab check.", "transverse_mean": {"r²SCAN": {"100 T nm": 2.0, "1000 T nm": 42.0}, "PBEsol": {"100 T nm": 2.7, "1000 T nm": 48.0}, "LAK": {"100 T nm": 1.9, "1000 T nm": 41.0}, "HSE06": {"100 T nm": 1.5, "1000 T nm": 34.0}, "r²SCAN with spin–orbit coupling": {"100 T nm": 2.2, "1000 T nm": 47.0}}, "longitudinal_mean": {"r²SCAN": {"100 T nm": 0.94, "1000 T nm": 19.0}, "PBEsol": {"100 T nm": 1.2, "1000 T nm": 22.0}, "LAK": {"100 T nm": 0.87, "1000 T nm": 18.0}, "HSE06": {"100 T nm": 0.67, "1000 T nm": 15.0}, "r²SCAN with spin–orbit coupling": {"100 T nm": 0.6, "1000 T nm": 13.0}}, "in_r²SCAN_at_100_T_nm": {"field along x": {"current along x": 0.85, "current along y": 1.9, "current along z": 1.8}, "field along y": {"current along x": 0.92, "current along y": 0.53, "current along z": 1.0}, "field along z": {"current along x": 3.4, "current along y": 3.2, "current along z": 1.4}}}, "Fermi_surface": {"r²SCAN": {"rho_lambda_1e-16_ohm_m2": {"along a": 19.4, "along b": 28.4, "along c": 34.4, "mean": 25.9}, "mean_speed_1e5_m_s": 3.65, "ballistic_conductance_1e15_S_m2": {"(001)": 0.23, "(100)": 0.346, "(010)": 0.244, "(110)": 0.311, "(101)": 0.308, "(011)": 0.267, "(111)": 0.298}}, "PBEsol": {"rho_lambda_1e-16_ohm_m2": {"along a": 20.4, "along b": 31.0, "along c": 32.6, "mean": 26.8}, "mean_speed_1e5_m_s": 3.31, "ballistic_conductance_1e15_S_m2": {"(001)": 0.234, "(100)": 0.331, "(010)": 0.23, "(110)": 0.292, "(101)": 0.3, "(011)": 0.254, "(111)": 0.285}}, "LAK": {"rho_lambda_1e-16_ohm_m2": {"along a": 20.0, "along b": 27.5, "along c": 33.5, "mean": 25.8}, "mean_speed_1e5_m_s": 3.74, "ballistic_conductance_1e15_S_m2": {"(001)": 0.234, "(100)": 0.341, "(010)": 0.248, "(110)": 0.312, "(101)": 0.303, "(011)": 0.274, "(111)": 0.3}}, "HSE06": {"rho_lambda_1e-16_ohm_m2": {"along a": 19.8, "along b": 26.4, "along c": 43.3, "mean": 26.9}, "mean_speed_1e5_m_s": 4.63, "ballistic_conductance_1e15_S_m2": {"(001)": 0.195, "(100)": 0.331, "(010)": 0.251, "(110)": 0.313, "(101)": 0.291, "(011)": 0.266, "(111)": 0.298}}, "r²SCAN with spin–orbit coupling": {"rho_lambda_1e-16_ohm_m2": {"along a": 22.2, "along b": 30.5, "along c": 36.4, "mean": 28.5}, "mean_speed_1e5_m_s": 3.23, "ballistic_conductance_1e15_S_m2": {"(001)": 0.214, "(100)": 0.308, "(010)": 0.222, "(110)": 0.281, "(101)": 0.275, "(011)": 0.248, "(111)": 0.271}}}, "at_0_K": {"Hall_coefficient_1e-10_m3_C": {"r²SCAN": {"equal_mean_free_paths": {"field along a": -3.56, "field along b": 12.3, "field along c": -5.09, "mean": 1.21}, "equal_relaxation_times": {"field along a": -9.77, "field along b": 10.5, "field along c": -9.94, "mean": -3.08}}}, "largest_change_of_a_component_with_finer_meshes_and_sheets_in_r²SCAN": {"equal_mean_free_paths": {"1e-10_m3_C": 0.024, "percent_of_the_largest_component": 0.2}, "equal_relaxation_times": {"1e-10_m3_C": 0.019, "percent_of_the_largest_component": 0.2}}}, "copper_calculated_likewise": {"Hall_coefficient_at_295_K_1e-10_m3_C": {"with_the_phonons'_scattering": {"r²SCAN": -0.399, "PBEsol": -0.389, "RPBE": -0.477}, "equal_mean_free_paths": {"r²SCAN": -0.357, "PBEsol": -0.358, "LAK": -0.35, "HSE06": -0.375}, "equal_relaxation_times": {"r²SCAN": -0.452, "PBEsol": -0.453, "LAK": -0.444, "HSE06": -0.472}}, "transverse_magnetoresistance_at_100_T_nm_percent": {"r²SCAN": 0.027, "PBEsol": 0.027, "LAK": 0.027, "HSE06": 0.028}}, "structure_in_r²SCAN": {"conventional_cell": {"lengths_A": [6.5728, 5.1181, 9.8878], "angles_deg": [90.0, 90.0, 90.0]}, "primitive_vectors_A": [[6.5728, 0.0, 0.0], [0.0, 5.1181, 0.0], [0.0, 0.0, 9.8878]], "fractional_sites": [["Y", 0.0336, 0.25, 0.2157], ["Y", 0.4664, 0.75, 0.7157], ["Y", 0.9664, 0.75, 0.7843], ["Y", 0.5336, 0.25, 0.2843], ["Y", 0.1803, 0.25, 0.5559], ["Y", 0.3197, 0.75, 0.0559], ["Y", 0.8197, 0.75, 0.4441], ["Y", 0.6803, 0.25, 0.9441], ["Re", 0.2224, 0.25, 0.8641], ["Re", 0.2776, 0.75, 0.3641], ["Re", 0.7776, 0.75, 0.1359], ["Re", 0.7224, 0.25, 0.6359], ["C", 0.3197, 0.25, 0.0459], ["C", 0.1803, 0.75, 0.5459], ["C", 0.6803, 0.75, 0.9541], ["C", 0.8197, 0.25, 0.4541], ["C", 0.4548, 0.25, 0.7406], ["C", 0.0452, 0.75, 0.2406], ["C", 0.5452, 0.75, 0.2594], ["C", 0.9548, 0.25, 0.7594]]}, "notes_on_the_results": {"doubts": ["The mean Hall coefficient's sign depends on the scattering: r²SCAN's for equal paths is the opposite of that for equal times, and so may be wrong.", "In r²SCAN its bands' parts of the mean Hall coefficient for equal paths nearly cancel, so unequal scattering could change even its sign."]}, "run_times": ["r²SCAN relaxation of the crystal, with a search for lower electronic states, in our DFT code (20 atoms): 331 s on 32 vCPUs (AMD EPYC).", "r²SCAN Fermi sheets at 295 K, with their orbits in a magnetic field, in our DFT code, in which at least one calculation stopped for want of memory: 110 s on 16 vCPUs (AMD EPYC).", "r²SCAN Fermi sheets at 295 K, with their orbits in a magnetic field, in our DFT code (20 atoms): 145 s on 16 vCPUs (Intel Xeon).", "r²SCAN Fermi sheets at 0 K, with their orbits in a magnetic field, in our DFT code, 2 runs (20 atoms): 115 to 382 s each on 16 vCPUs (Intel Xeon).", "PBEsol Fermi sheets at 295 K, with their orbits in a magnetic field, in our DFT code, in which at least one calculation stopped for want of memory: 135 s on 16 vCPUs (Intel Xeon).", "PBEsol Fermi sheets at 295 K, with their orbits in a magnetic field, in our DFT code (20 atoms): 70 s on 16 vCPUs (AMD EPYC).", "LAK Fermi sheets at 295 K, with their orbits in a magnetic field, in our DFT code, in which at least one calculation stopped for want of memory: 195 s on 16 vCPUs (Intel Xeon).", "LAK Fermi sheets at 295 K, with their orbits in a magnetic field, in our DFT code (20 atoms): 70 s on 16 vCPUs (AMD EPYC).", "HSE06 Fermi sheets at 295 K, with their orbits in a magnetic field, in our DFT code, in which at least one calculation stopped for want of memory: 311 s on 16 vCPUs (Intel Xeon).", "HSE06 Fermi sheets at 295 K, with their orbits in a magnetic field, in our DFT code (20 atoms): 200 s on 16 vCPUs (Intel Xeon).", "r²SCAN with spin–orbit coupling Fermi sheets at 295 K, with their orbits in a magnetic field, in our DFT code, in which at least one calculation stopped for want of memory: 180 s on 16 vCPUs (AMD EPYC).", "r²SCAN with spin–orbit coupling Fermi sheets at 295 K, with their orbits in a magnetic field, in our DFT code (20 atoms): 150 s on 16 vCPUs (Intel Xeon).", "r²SCAN Fermi sheets at 295 K, for the sum over their triangles, in our DFT code (20 atoms): 120 s on 16 vCPUs (Intel Xeon).", "PBEsol Fermi sheets at 295 K, for the sum over their triangles, in our DFT code, 2 runs (20 atoms): 138 to 562 s each on 16 vCPUs (Intel Xeon).", "LAK Fermi sheets at 295 K, for the sum over their triangles, in our DFT code (20 atoms): 70 s on 16 vCPUs (AMD EPYC).", "HSE06 Fermi sheets at 295 K, for the sum over their triangles, in our DFT code (20 atoms): 360 s on 16 vCPUs (AMD EPYC).", "r²SCAN with spin–orbit coupling Fermi sheets at 295 K, for the sum over their triangles, in our DFT code (20 atoms): 161 s on 16 vCPUs (AMD EPYC)."]}